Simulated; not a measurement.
{"formula": "NiICl", "space_group": "C2/m", "property": "magnetic ground state among collinear orders", "method": {"name": "r²SCAN+U+rVV10 (U = 2.4 eV on Ni)", "program": "dft", "known_error": "On oxides and halides with a U in our tests, it told rightly whether a magnet has a net moment or is an antiferromagnet in 158 of 184, missed measured ordered moments by 0.3 μB on average, and gave an order to 10 of 11 that really have none. Its competing phases and elements may have used any of our builds. Put on one zero, their energies agreed within 0.13 meV per atom in nine of ten, but about one magnetic run in fifty ended in another state."}, "notes": ["The moments are spins alone, and a site's is that within a sphere whose radius is about 0.4 of its atom's shortest bond.", "The values with spin–orbit coupling rest on a further run, with no atom moved and the spins started along c. All the others leave it out.", "In our tests on five chlorides and bromides, the gap in r²SCAN with a U was up to 1.5 eV too narrow."], "caution": "Some of these results are doubtful; see the notes after them.", "values": {"magnetic_order": "antiferromagnetic", "kind_of_order_is_decided_in_this_method": true, "net_moment_μB_per_formula_unit": 0.0, "site_moments_μB": {"Ni": [1.59, -1.59], "I": [0.16, -0.16], "Cl": [0.12, -0.12]}, "with_spin_orbit": {"sizes_of_spin_moments_μB": {"Ni": 1.58, "I": 0.16}}, "without_it_on_the_same_k_points": {"sizes_of_spin_moments_μB": {"Ni": 1.59, "I": 0.16}}, "list_of_orders": [{"order": "the ground state's order (spins opposed in none of the Ni–Ni pairs at 3.55 Å, none at 3.83 Å, 1/3 at 6.36 Å and none at 6.39 Å)", "energy_meV_per_magnetic_atom": -3.0}, {"order": "spins opposed in all of the Ni–Ni pairs at 3.55 Å, none at 3.83 Å, 2/3 at 6.36 Å and all at 6.39 Å", "energy_meV_per_magnetic_atom": -1.1}, {"order": "spins opposed in all of the Ni–Ni pairs at 3.55 Å, none at 3.83 Å, all at 6.36 Å and all at 6.39 Å", "energy_meV_per_magnetic_atom": -0.3}, {"order": "parallel spins", "energy_meV_per_magnetic_atom": 0}]}, "structure": {"cell": {"a": 13.317, "b": 3.757, "c": 6.359, "beta": 109.09}, "sites": [["Ni", "4i", 0.2491, 0, 0.2367], ["I", "4i", 0.3784, 0, 0.6706], ["Cl", "4i", 0.1498, 0, 0.8475]], "relaxed_in": "r²SCAN+U+rVV10 (U = 2.4 eV on Ni)", "starting_structure": "a calculated one from the Alexandria database"}, "ground_state": {"method": "r²SCAN+U+rVV10", "program": "dft", "energy_above_hull_meV_per_atom": 28}, "notes_on_the_results": {"notes": ["By their coarse meshes of k-points, the list's energies can be several meV off.", "Spins are parallel out to 3.83 Å, and opposed in all of the Ni–Ni pairs at 6.33 Å and in none at 6.36 Å. The spins form alternating (100) layers, 6.3 Å apart.", "This is the lowest state found from 18 collinear starts. The list's distances and energies, per Ni, are from rougher runs with fewer k-points, on the structure relaxed from parallel spins. With the two compared states relaxed and with the full k-points, this state lies 3.0 meV per Ni below parallel spins. The list leaves out further states, from +3.7 up."]}}